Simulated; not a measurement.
{"formula": "Cu4ZnFeGe2S8", "space_group": "Amm2", "property": "Bader charges", "method": {"name": "r²SCAN, with Bader's analysis of the density", "program": "our DFT code", "known_error": "In our tests on over 100 crystals, our DFT code's and VASP's mean charges of an element differed by 0.01 e in the median, and by about 0.3 e at most, in perchlorates, where our DFT code's match a calculation with all the electrons."}, "notes": ["A Bader charge is not an oxidation state: in a salt it's usually smaller, and in an alloy it also counts how the atoms share the space.", "Our own script averages the atoms' charges, and gives any maximum of the density on a bond between two like atoms of a non-metal or metalloid to those atoms.", "The remaining notes are on the crystal's structure and ground state.", "r²SCAN can choose the wrong magnetic order, or give one to a crystal that really has none."], "caution": "The crystal's structure or ground state is in some doubt; see the notes after the results.", "structure": {"cell": {"a": 7.487, "b": 7.488, "c": 10.534}, "sites": [["Cu", "8f", 0.2512, 0.2492, 0], ["Zn", "2a", 0, 0, 0.2499], ["Fe", "2b", 0.5, 0, 0.7504], ["Ge", "2a", 0, 0, 0.7513], ["Ge", "2b", 0.5, 0, 0.2488], ["S", "4c", 0.2459, 0, 0.8761], ["S", "4c", 0.258, 0, 0.3769], ["S", "4d", 0, 0.2422, 0.6224], ["S", "4e", 0.5, 0.2457, 0.1248]], "relaxed_in": "r²SCAN", "starting_structure": "a calculated one from the Materials Project"}, "values": {"mean_charges_e": {"Cu": 0.55, "Zn": 0.96, "Fe": 1.05, "Ge": 1.34, "S": -0.86}, "mean_basin_volumes_Å3": {"Cu": 13.5, "Zn": 13.1, "Fe": 13.1, "Ge": 13.5, "S": 23.5}}, "ground_state": {"method": "r²SCAN", "program": "our DFT code", "energy_above_hull_meV_per_atom": 2, "magnetic_order": "antiferromagnetic"}, "notes_on_the_results": {"notes": ["The remaining notes are on the crystal's structure and ground state.", "Without a U, the gap in r²SCAN of a compound with moments on an open d shell can be several times too narrow."]}, "run_times": {"this_property": ["Our DFT code, r²SCAN single point with Bader charges (32 atoms, 64 k-points, spin-polarised): 2.2 min on 16 vCPUs (AMD EPYC)."]}}